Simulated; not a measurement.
{"formula": "CuZn2WO6", "space_group": "P1", "property": "relaxed structure and formation energy", "method": {"name": "r²SCAN", "program": "dft", "known_error": "On oxides and halides in our tests, it missed measured formation enthalpies by 0.07 eV per atom and volumes by 1% on average. Its competing phases and elements may have used any of our builds. Put on one zero, their energies agreed within 0.13 meV per atom in nine of ten, but about one magnetic run in fifty ended in another state."}, "notes": ["A learned potential took the relaxation's first steps, and DFT finished it. No distortion of lower symmetry was looked for, except any that an order of spins or orbitals brings, so the crystal may be unstable against one.", "The values with spin–orbit coupling rest on a further run, with no atom moved and the spins started along c. All the others leave it out.", "The hull is built from a list of measured and predicted phases of these elements, in the same method. Most of those were relaxed by a learned potential and then loosely by DFT, which in a few left the potential's cell as it was.", "In our tests the cohesive energies of 22 transition metals missed by 0.4 eV per atom on average, and a compound carries its elements' errors in proportion.", "A label such as Zn1 counts that element's sites, in the structure's order.", "The formation energy is relative to fcc Cu, hcp Zn, bcc W and O₂ molecules.", "Its gap is called direct or indirect in the zone of the magnetic cell, which is twice as large as the crystal's primitive cell and folds its bands.", "r²SCAN can choose the wrong magnetic order, or give one to a crystal that really has none."], "caution": "Some of these results are doubtful; see the notes after them.", "structure": {"cell": {"a": 4.906, "b": 5.33, "c": 5.353, "alpha": 64.22, "beta": 63.94, "gamma": 89.94}, "sites": [["Cu", "1a", 0, 0, 0], ["Zn", "1a", 0.1927, 0.6836, 0.5421], ["Zn", "1a", 0.7523, 0.1419, 0.5541], ["W", "1a", 0.488, 0.4961, 0.0067], ["O", "1a", 0.145, 0.2356, 0.1328], ["O", "1a", 0.2398, 0.7394, 0.1435], ["O", "1a", 0.4968, 0.3368, 0.3832], ["O", "1a", 0.5476, 0.7462, 0.5903], ["O", "1a", 0.799, 0.3053, 0.8245], ["O", "1a", 0.8809, 0.8141, 0.8162]], "relaxed_in": "r²SCAN", "before_relaxation": {"source": "a calculated one from the Materials Project", "space_group": "P1", "cell": {"a": 4.991, "b": 5.377, "c": 5.426, "alpha": 65.06, "beta": 63.88, "gamma": 89.82}, "sites": [["Cu", "1a", 0, 0, 0], ["Zn", "1a", 0.1937, 0.664, 0.5535], ["Zn", "1a", 0.7517, 0.1411, 0.5459], ["W", "1a", 0.4902, 0.5023, 0.0049], ["O", "1a", 0.1391, 0.2489, 0.124], ["O", "1a", 0.2364, 0.7436, 0.1493], ["O", "1a", 0.4832, 0.3387, 0.3917], ["O", "1a", 0.5466, 0.7525, 0.5923], ["O", "1a", 0.7877, 0.2957, 0.8277], ["O", "1a", 0.8782, 0.8052, 0.8212]]}}, "values": {"formation_energy_eV_per_atom": -1.682, "energy_above_hull_meV_per_atom": 84, "cohesive_energy_eV_per_atom": 4.87, "band_gap_eV": 1.51, "gap_is_direct": false, "least_direct_gap_eV": 1.62, "density_g_per_cm3": 7.15, "volume_Å3_per_atom": 11.0, "magnetic_order": "antiferromagnetic", "kind_of_order_is_decided_in_this_method": true, "net_moment_μB_per_formula_unit": 0.0, "formation_energy_with_spin_orbit_eV_per_atom": -1.677, "band_gap_with_spin_orbit_eV": 1.49, "dimensions_of_bonding": 3, "is_polar": true, "nearest_neighbours_Å": {"W–O": 1.84, "Cu–O": 1.91, "Zn–O": 1.91}, "neighbours": {"Cu": "5 O (4 at 1.91 to 2.00 and 1 at 2.62 Å) [1 more O at 2.80 Å]", "Zn1": "5 O (4 at 1.92 to 2.21 and 1 at 2.57 Å) [2 more O at 2.89 to 2.92 Å]", "Zn2": "5 O at 1.91 to 2.23 Å [distorted ZnO₅ square pyramid]", "W": "6 O at 1.84 to 2.10 Å [WO₆ octahedron, uneven bonds, angles 78 to 98°]", "O1 and O2": "1 W at 1.85 to 1.93 Å, 1 Cu at 1.94 to 1.95 Å and 1 Zn at 1.93 to 2.06 Å", "O3": "1 W at 1.84 Å and 2 Zn at 1.91 and 2.57 Å", "O4": "1 W at 1.92 Å, 2 Zn at 1.92 and 2.23 Å and 1 Cu at 2.62 Å", "O5 and O6": "1 W at 1.97 to 2.10 Å, 1 Cu at 1.91 to 2.00 Å and 2 Zn at 1.97 to 2.21 Å"}, "shortest_distances_of_other_pairs_Å": {"Cu–Zn": 2.95, "Zn–W": 3.06, "Zn–Zn": 3.26, "Cu–W": 3.59}, "lowest_mixture_of_other_formulas": [{"formula": "ZnWO4", "space_group": "P2/c", "share_of_atoms": 0.6, "formation_energy_eV_per_atom": -2.141, "structure_is_from": "the Materials Project"}, {"formula": "CuO", "space_group": "C2/c", "share_of_atoms": 0.2, "formation_energy_eV_per_atom": -0.771, "structure_is_from": "the Materials Project"}, {"formula": "ZnO", "space_group": "P6_3mc", "share_of_atoms": 0.2, "formation_energy_eV_per_atom": -1.636, "structure_is_from": "the Materials Project"}], "energy_above_that_mixture_meV_per_atom": 84}, "notes_on_the_results": {"notes": ["Through its 5 O, Cu shares edges with 2 Zn, and corners with 4 Zn and 5 W. Through its 5 O, Zn1 shares edges with 2 W, and corners with 4 Cu, 4 Zn (Zn–O–Zn 110 to 127°) and 1 W. Through its 5 O, Zn2 shares edges with 2 Cu and 1 W, and corners with 4 Zn (Zn–O–Zn 110 to 127°) and 3 W. Through its 6 O, W shares edges with 3 Zn, and corners with 5 Cu and 4 Zn.", "Another structure of this formula, one from the Materials Project in space group P2_1/c, lies 17 meV per atom above the crystal.", "Without a U, the gap in r²SCAN of a compound with moments on an open d shell can be several times too narrow."]}, "run_times": {"relaxation_and_ground_state": ["The learned potential PET-MAD, first guess at the structure, which DFT may not use (10 atoms): 15 s on 4 vCPUs (Intel Xeon).", "r²SCAN single point (10 atoms, 100 k-points, spin-polarised): 19 s on 4 vCPUs (AMD EPYC).", "r²SCAN relaxation (10 atoms, 100 k-points, spin-polarised, 8 steps): 21 s on 16 vCPUs (AMD EPYC).", "r²SCAN single point, 5 runs (10 atoms, light settings): from 11 s (100 k-points) to 18 s (96 k-points, spin-polarised) on 4 vCPUs (AMD EPYC), summing to 81 s.", "r²SCAN single point, 9 runs (spin-polarised): from 8 s (20 atoms, 48 k-points, light settings) to 33 s (20 atoms, 196 k-points) on 16 vCPUs (AMD EPYC), summing to 2.2 min.", "r²SCAN single point with band energies, 3 runs (20 atoms, spin-polarised): from 12 s (32 k-points, bands at 13 k-points) to 58 s (196 k-points, bands at 178 k-points) on 16 vCPUs (AMD EPYC), summing to 1.9 min.", "r²SCAN+SOC single point with band energies (20 atoms, 32 k-points, bands at 13 k-points): 26 s on 16 vCPUs (AMD EPYC).", "Together these used 87 vCPU-minutes."]}}